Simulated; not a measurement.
{"formula": "Ag2InAl2", "space_group": "P4/mbm", "property": "relaxed structure and formation energy", "method": {"name": "r²SCAN", "program": "dft", "known_error": "On alloys and other crystals with few anions or none in our tests, it missed measured formation enthalpies by 0.05 eV per atom and volumes by 1.5% on average. Its competing phases and elements may have used any of our builds. Put on one zero, their energies agreed within 0.13 meV per atom in nine of ten, but about one magnetic run in fifty ended in another state."}, "notes": ["A learned potential took the relaxation's first steps, and DFT finished it. No distortion of lower symmetry was looked for, except any that an order of spins or orbitals brings, so the crystal may be unstable against one.", "The hull is built from a list of measured and predicted phases of these elements, in the same method. Most of those were relaxed by a learned potential and then loosely by DFT, which in a few left the potential's cell as it was.", "In our tests the cohesive energies of 22 transition metals missed by 0.4 eV per atom on average, and a compound carries its elements' errors in proportion.", "The states at the Fermi level are averaged over about 0.1 eV.", "The formation energy is relative to fcc Ag, tetragonal In and fcc Al.", "Our list of phases has no other structure of this formula, so none was compared."], "structure": {"cell": {"a": 8.223, "c": 2.796}, "sites": [["Ag", "4g", 0.1737, 0.6737, 0], ["In", "2b", 0, 0, 0.5], ["Al", "4h", 0.3783, 0.8783, 0.5]], "relaxed_in": "r²SCAN", "before_relaxation": {"source": "a calculated one from the Alexandria database", "space_group": "P4/mbm", "cell": {"a": 8.311, "c": 2.818}, "sites": [["Ag", "4g", 0.172, 0.672, 0], ["In", "2b", 0, 0, 0.5], ["Al", "4h", 0.3767, 0.8767, 0.5]]}}, "values": {"formation_energy_eV_per_atom": 0.067, "energy_above_hull_meV_per_atom": 112, "cohesive_energy_eV_per_atom": 3.0, "band_gap_eV": 0.0, "states_at_fermi_level_per_eV_per_atom": 0.28, "unenhanced_sommerfeld_coefficient_mJ_per_K2_per_mol_of_atoms": 0.65, "density_g_per_cm3": 6.75, "volume_Å3_per_atom": 18.91, "magnetic_order": "none", "dimensions_of_bonding": 3, "is_polar": false, "nearest_neighbours_Å": {"Ag–Al": 2.76, "In–In": 2.8}, "neighbours": {"Ag": "6 Al (2 at 2.76 and 4 at 2.84 Å), 2 Ag at 2.80 Å and 4 In at 3.35 Å", "In": "2 In at 2.80 Å (180° apart), 4 Al at 3.27 Å and 8 Ag at 3.35 Å", "Al": "6 Ag (2 at 2.76 and 4 at 2.84 Å), 3 Al (2 at 2.80 and 1 at 2.83 Å) and 2 In at 3.27 Å"}, "lowest_mixture_of_other_formulas": [{"formula": "AgAl", "space_group": "Pmmn", "share_of_atoms": 0.6, "formation_energy_eV_per_atom": -0.043, "structure_is_from": "Alexandria"}, {"formula": "AgIn2", "space_group": "Fm-3m", "share_of_atoms": 0.3, "formation_energy_eV_per_atom": -0.066, "structure_is_by_analogy": true}, {"formula": "Al", "share_of_atoms": 0.1}], "energy_above_that_mixture_meV_per_atom": 112}, "notes_on_the_results": {"notes": ["The AgIn₂ in the mixture lies 19 meV per atom below a measured form, which is in space group I4/mcm (COD 1509415).", "No lower state came from starting with parallel spins."]}, "run_times": {"relaxation_and_ground_state": ["The learned potential PET-MAD, first guess at the structure, which DFT may not use (10 atoms): 13 s on 4 vCPUs (AMD EPYC).", "r²SCAN single point, 4 runs (10 atoms): from 9 s (162 k-points, light settings) to 16 s (162 k-points, spin-polarised, light settings) on 4 vCPUs (Intel Xeon), summing to 51 s.", "r²SCAN relaxation, 2 runs (10 atoms): 10 s (224 k-points, 7 steps) and 17 s (450 k-points, 5 steps) on 16 vCPUs (Intel Xeon).", "r²SCAN single point with band energies (10 atoms, 224 k-points, bands at 141 k-points): 13 s on 16 vCPUs (Intel Xeon).", "Together these used 15 vCPU-minutes."]}}